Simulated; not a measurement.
{"formula": "GaBi", "space_group": "P2_1/m", "property": "relaxed structure and formation energy", "method": {"name": "r²SCAN+rVV10", "program": "dft", "known_error": "On layered crystals in our tests, it missed measured formation enthalpies by 0.08 eV per atom and volumes by 1.9% on average. Its competing phases and elements may have used any of our builds. Put on one zero, their energies agreed within 0.13 meV per atom in nine of ten, but about one magnetic run in fifty ended in another state."}, "notes": ["The values with spin–orbit coupling rest on a further run, with no atom moved. All the others leave it out.", "The hull is built from a list of measured and predicted phases of these elements, in the same method. Most of those were relaxed by a learned potential and then loosely by DFT, which in a few left the potential's cell as it was.", "Without spin–orbit coupling, which lowers free atoms of Tl, Pb, Bi and Po, the cohesive energy is too high.", "The states at the Fermi level are averaged over about 0.1 eV.", "The formation energy is relative to α-Ga and rhombohedral Bi."], "structure": {"cell": {"a": 3.208, "b": 3.334, "c": 9.864, "beta": 99.19}, "sites": [["Ga", "2e", 0.2121, 0.25, 0.4233], ["Bi", "2e", 0.9136, 0.25, 0.8332]], "relaxed_in": "r²SCAN+rVV10", "before_relaxation": {"source": "a calculated one from the Alexandria database", "space_group": "P2_1/m", "cell": {"a": 3.267, "b": 3.357, "c": 10.049, "beta": 98.91}, "sites": [["Ga", "2e", 0.2112, 0.25, 0.42], ["Bi", "2e", 0.8941, 0.25, 0.8382]]}}, "values": {"formation_energy_eV_per_atom": 0.126, "energy_above_hull_meV_per_atom": 126, "cohesive_energy_eV_per_atom": 2.66, "band_gap_eV": 0.0, "states_at_fermi_level_per_eV_per_atom": 0.42, "unenhanced_sommerfeld_coefficient_mJ_per_K2_per_mol_of_atoms": 0.98, "density_g_per_cm3": 8.89, "volume_Å3_per_atom": 26.03, "magnetic_order": "none", "formation_energy_with_spin_orbit_eV_per_atom": 0.124, "band_gap_with_spin_orbit_eV": 0.0, "states_at_fermi_level_with_spin_orbit_per_eV_per_atom": 0.4, "dimensions_of_bonding": 2, "is_polar": false, "nearest_neighbours_Å": {"Ga–Ga": 2.75, "Ga–Bi": 3.0}, "neighbours": {"Ga": "8 Ga (4 at 2.75, 2 at 3.21 and 2 at 3.33 Å) and 2 Bi at 3.00 Å", "Bi": "2 Ga at 3.00 Å and 4 Bi (2 at 3.21 and 2 at 3.33 Å)"}, "lowest_mixture_of_other_formulas": [{"formula": "Bi", "share_of_atoms": 0.5}, {"formula": "Ga", "share_of_atoms": 0.5}], "energy_above_that_mixture_meV_per_atom": 126}, "notes_on_the_results": {"notes": ["DFT reaches this structure both by itself and after a learned potential has taken the relaxation's first steps. No distortion of lower symmetry was looked for, except any that an order of spins or orbitals brings, so the crystal may be unstable against one.", "The crystal's structure is within 0.1 Å of space group Cmcm.", "The strongest bonds, judged by their lengths, form layers, and the shortest contact between those is Bi–Bi at 3.65 Å.", "Another structure of this formula, one from the Materials Project in space group F-43m, lies 121 meV per atom below the crystal. That structure has a formation energy of 0.004 eV per atom and 31.5 Å³ per atom, and is listed with 2 atoms in its primitive cell. On its own mesh of k-points, that structure's gap is zero in r²SCAN+rVV10.", "No moments survive from a start with parallel spins."]}, "run_times": {"relaxation_and_ground_state": ["The learned potential PET-MAD, first guess at the structure, which DFT may not use (4 atoms): 16 s on 4 vCPUs (AMD EPYC).", "r²SCAN+rVV10 single point, 4 runs (4 atoms): from 6 s (324 k-points, light settings) to 11 s (324 k-points, spin-polarised, light settings) on 4 vCPUs (AMD EPYC), summing to 33 s.", "r²SCAN+rVV10 relaxation, 2 runs (4 atoms): 12 s (378 k-points, 9 steps) and 21 s (2,080 k-points, 5 steps) on 16 vCPUs (AMD EPYC).", "r²SCAN+rVV10 relaxation, 2 runs (4 atoms, 140 k-points): 10 s (5 steps) and 14 s (7 steps) on 4 vCPUs (AMD EPYC).", "r²SCAN+rVV10 single point with band energies (4 atoms, 432 k-points, bands at 603 k-points): 11 s on 16 vCPUs (AMD EPYC).", "r²SCAN+rVV10 single point with density of states (4 atoms, 1,600 k-points): 17 s on 16 vCPUs (AMD EPYC).", "r²SCAN+rVV10+SOC single point with density of states (4 atoms, 1,600 k-points): 32 s on 16 vCPUs (AMD EPYC).", "Together these used 30 vCPU-minutes."]}}